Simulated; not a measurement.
{"formula": "Sc4AlC2Bi", "space_group": "P-6m2", "property": "orbital make-up of the electronic states", "method": {"name": "r²SCAN, with Löwdin's projections of the states", "program": "our DFT code", "known_error": "In our tests on 61 crystals, our DFT code and VASP agreed within 0.05 eV on a centre and 1 point on a share nine times in ten, but another choice of orbitals often changes a share by 10 to 60% of itself, and typically moves a centre by 0.1 eV, or by 0.3 for an early metal's d and 0.7 for a metal's p."}, "notes": ["Our DFT code projects the states on free atoms' orbitals, made orthogonal by Löwdin's method, and our own script averages over energy, so counts and shares are approximate.", "A shell's centre is the mean energy of the middle 80% of its filled states, over all its element's atoms, and its marks are the means around their 10% and 90% points. Its count includes its share of the bonds, so a formally empty shell has one too.", "Energies are from the Fermi level, and states are counted down to −17 eV. A shell may have gaps between its marks, so its centre is a mean and needn't be a level. Weight in a distant band can pull a mark far out, and the centre too.", "Densities of states are of both spins, and are converged to about 5%, except beside narrow peaks and in dips. Those at the Fermi level are averaged over about 0.1 eV, so beside a steep edge they take in its tail.", "The rest of the states lies in shells that aren't named, such as most elements' outer s, or in no orbital, as between the atoms. Most metals' empty p shells aren't projected on, so their neighbours' counts and shares take in part of that weight.", "The d shell of Sc is wide enough to take in part of the neighbours' states, so its weight in the filled states and at the Fermi level can be too high.", "These states are calculated without spin–orbit coupling, which would split Bi 6p."], "structure": {"cell": {"a": 3.382, "c": 14.751}, "sites": [["Sc", "2g", 0, 0, 0.3279], ["Sc", "2h", "1/3", "2/3", 0.1638], ["Al", "1a", 0, 0, 0], ["C", "2i", "2/3", "1/3", 0.2511], ["Bi", "1d", "1/3", "2/3", 0.5]], "relaxed_in": "r²SCAN", "starting_structure": "a calculated one from the Open Quantum Materials Database"}, "values": {"filled_shells": {"Sc 3d": {"electrons_per_atom": 1.7, "centre_eV": null, "lower_mark_eV": null, "upper_mark_eV": -0.5}, "Al 3p": {"electrons_per_atom": 2.3, "centre_eV": -1.64, "lower_mark_eV": null, "upper_mark_eV": -0.4}, "C 2p": {"electrons_per_atom": 3.5, "centre_eV": -2.23, "lower_mark_eV": -3.5, "upper_mark_eV": -1.5}, "Bi 6s": {"electrons_per_atom": 1.8, "centre_eV": -11.46, "lower_mark_eV": -13.2, "upper_mark_eV": -7.3}, "Bi 6p": {"electrons_per_atom": 3.6, "centre_eV": -3.26, "lower_mark_eV": null, "upper_mark_eV": -1.1}}, "states_at_the_fermi_level_per_eV_per_atom": 0.33, "mean_states_per_eV_per_atom_in_ranges_from_the_fermi_level": {"−1.5 to 0 eV": 0.34, "−0.3 to 0 eV": 0.26, "0 to 0.3 eV": 0.45, "0 to 1.5 eV": 0.46}, "shares_at_the_fermi_level_percent": {"Sc 3d": 67, "Al 3p": 13, "Bi 6p": 11, "C 2p": 1, "Bi 6s": 1, "the rest": 7}, "states_at_the_fermi_level_per_eV_per_atom_of_its_element": {"Sc 3d": 0.44, "Al 3p": 0.34, "C 2p": 0.017, "Bi 6s": 0.015, "Bi 6p": 0.28}}, "ground_state": {"method": "r²SCAN", "program": "our DFT code", "energy_above_hull_meV_per_atom": 78, "magnetic_order": "none"}, "notes_on_the_results": {"notes": ["Part of Sc 3d lies far down, among the s bands, which pull its lower mark down to −7.1 eV, and can pull its centre too, which comes out at −2.24 eV, so neither is given as a value.", "Part of Al 3p lies far down, among the s bands, which pull its lower mark down to −5.1 eV, so that isn't given as a value.", "Part of Bi 6p lies far down, among the s bands, which pull its lower mark down to −6.2 eV, so that isn't given as a value.", "Within 1.5 eV of the Fermi level the density of states, per eV and atom and averaged over about 0.1 eV, is highest (1.11) at the lower end of that range. Within 1.5 eV of the Fermi level it is lowest (0.19) at −1.30 eV."]}, "run_times": {"this_property": ["Our DFT code, r²SCAN single point with density of states (8 atoms, 432 k-points, 2,420-point k-mesh for the density of states): 57 s on 4 vCPUs (Intel Xeon)."]}}